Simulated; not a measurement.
{"formula": "HfVTe4", "space_group": "P2/m", "property": "band gap", "method": {"name": "HSE06, without phonons or spin–orbit coupling", "program": "dft", "known_error": "In our tests HSE06 left no gap in two magnets that are measured to have one of about 1 eV or more."}, "notes": ["The calculation keeps the crystal's symmetry, so it could miss a gap that needs orbitals or charges to order, or atoms to pair.", "The remaining notes are on the crystal's structure and ground state.", "r²SCAN+rVV10 can give a metal moments that are too large, or that the real one lacks, and can choose the wrong order."], "values": {"band_gap_eV": 0.0}, "structure": {"cell": {"a": 6.67, "b": 3.813, "c": 6.641, "beta": 90.1}, "sites": [["Hf", "1a", 0, 0, 0], ["V", "1e", 0.5, 0.5, 0], ["Te", "2m", 0.3444, 0, 0.7459], ["Te", "2n", 0.1754, 0.5, 0.2656]], "relaxed_in": "r²SCAN+rVV10", "starting_structure": "a calculated one, made by putting other elements into a structure from the Materials Project or the Crystallography Open Database and relaxing it with the learned potential PET-OMat"}, "ground_state": {"method": "r²SCAN+rVV10", "program": "dft", "energy_above_hull_meV_per_atom": 66, "band_gap_eV": 0.0, "band_gap_with_spin_orbit_eV": 0.0, "magnetic_order": "ferromagnetic"}, "notes_on_the_results": {"notes": ["Neither spin has a gap at the Fermi level in HSE06."]}, "run_times": {"this_property": ["HSE06 single point with band energies, 2 runs (6 atoms, 105 k-points, bands at 9 k-points, spin-polarised): 6.9 to 12 min each on 16 vCPUs (Intel Xeon).", "PBEsol+U single point, 4 runs (6 atoms, 18 k-points, spin-polarised): 4 to 23 s each on 4 vCPUs, summing to 37 s.", "PBEsol+U search for the lowest filling of the orbitals (6 atoms, 18 k-points, spin-polarised, light settings): 4.3 min on 4 vCPUs (AMD EPYC 7R43).", "Together these used 5.4 vCPU-hours."]}}